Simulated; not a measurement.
{"formula": "Gd2Ti2O7", "space_group": "Fd-3m", "property": "band gap and magnetic moments under pressure", "method": {"name": "r²SCAN, from cells of slightly less and more volume with the shape and atoms relaxed, at 0 K", "program": "dft", "known_error": "In our tests of r²SCAN on nine mostly stiff crystals without moments, the gap's dE/d ln V was on average 1.0 eV from the measured one and its dE/dP 7 meV per GPa, though a soft crystal's error per GPa can be many times that, and those tests say nothing of a magnet's slopes."}, "notes": ["The remaining notes are on the crystal's structure and ground state.", "In a wide-gap oxide of Ti, V, Nb, Ta, Mo or W, the gap in r²SCAN is typically 0 to 15% below the measured edge of absorption, by our tests.", "r²SCAN can choose the wrong magnetic order, or give one to a crystal that really has none."], "caution": "The crystal's structure or ground state is in some doubt; see the notes after the results.", "values": {"gap_slope_with_pressure_meV_per_GPa": 11.1, "gap_slope_with_log_volume_eV": -2.24, "least_direct_gap_slope_with_log_volume_eV": -2.14, "log_moment_slope_with_log_volume": 0.03, "hydrostatic_bulk_modulus_GPa": 202}, "measured": ["Measured: bulk modulus 176 GPa (high-pressure X-ray diffraction)."], "structure": {"origin_choice": 2, "cell": {"a": 10.178}, "sites": [["Gd", "16c", 0, 0, 0], ["Ti", "16d", 0.5, 0.5, 0.5], ["O", "8a", 0.125, 0.125, 0.125], ["O", "48f", 0.4225, 0.125, 0.125]], "relaxed_in": "r²SCAN", "starting_structure": "a calculated one from the Materials Project"}, "ground_state": {"method": "r²SCAN", "program": "dft", "energy_above_hull_meV_per_atom": 0, "band_gap_eV": 3.18, "magnetic_order": "antiferromagnetic"}, "notes_on_the_results": {"notes": ["With 2% less and more volume (steps of 0.02 in ln V), and the shape and atoms relaxed, in the same magnetic order, the pressure changes by +4.20 and −3.87 GPa, which is a bulk modulus of 202 GPa.", "The r²SCAN gap changes by +43 meV when squeezed and by −46 meV when stretched, so dE/d ln V is −2.24 eV and dE/dP is 11.1 meV per GPa.", "The least direct gap changes by +42 meV when squeezed and by −43 meV when stretched, so its dE/d ln V is −2.14 eV and its dE/dP is 10.6 meV per GPa.", "The integral of the spin density's size, which is 1.28 μB per atom, changes by −0.06% when squeezed and by +0.06% when stretched, so d ln m/d ln V is 0.03.", "The remaining notes are on the crystal's structure and ground state.", "Learned potentials relaxed some other structures of this formula and put them higher, and DFT didn't calculate them, so one may still be lower."]}, "run_times": {"this_property": ["r²SCAN relaxation in a fixed cell, 5 runs (22 atoms, 6×6×6 k-mesh, spin-polarised): from 47 s to 2.4 min (both of those: 2 steps) on 16 vCPUs (AMD EPYC), summing to 7.2 min.", "r²SCAN single point with band energies, 3 runs (22 atoms, 6×6×6 k-mesh, bands at 51 k-points, spin-polarised): 28 to 72 s each on 16 vCPUs (AMD EPYC), summing to 2.2 min.", "Together these used 2.5 vCPU-hours."]}}